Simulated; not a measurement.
{"formula": "TiAgZn2", "space_group": "Fm-3m", "property": "Bader charges", "method": {"name": "r²SCAN, with Bader's analysis of the density", "program": "our DFT code", "known_error": "In our tests on over 100 crystals, our DFT code's and VASP's mean charges of an element differed by 0.01 e in the median, and by about 0.3 e at most, in perchlorates, where our DFT code's match a calculation with all the electrons."}, "notes": ["A Bader charge is not an oxidation state: in a salt it's usually smaller, and in an alloy it also counts how the atoms share the space.", "Our own script averages the atoms' charges, and gives any maximum of the density on a bond between two like atoms of a non-metal or metalloid to those atoms.", "Electrons between the atoms, as in an electride, count as an atom's unless the density has a maximum there."], "caution": "The crystal's structure or ground state is in some doubt; see the notes after the results.", "values": {"mean_charges_e": {"Ti": 1.23, "Ag": -0.63, "Zn": -0.3}, "mean_basin_volumes_Å3": {"Ti": 11.6, "Ag": 18.8, "Zn": 15.3}}, "structure": {"cell": {"a": 6.249}, "sites": [["Ti", "4a", 0, 0, 0], ["Ag", "4b", 0.5, 0.5, 0.5], ["Zn", "8c", 0.25, 0.25, 0.25]], "relaxed_in": "r²SCAN", "starting_structure": "a calculated one from the Alexandria database"}, "ground_state": {"method": "r²SCAN", "program": "our DFT code", "energy_above_hull_meV_per_atom": 136, "magnetic_order": "antiferromagnetic"}, "notes_on_the_results": {"notes": ["The remaining notes are on the crystal's structure and ground state.", "Only some starts reach its moments, and DFT often gives such a metal moments that the real one lacks, so this one's may not be real."]}, "run_times": {"this_property": ["Our DFT code, r²SCAN single point with Bader charges (8 atoms, 864 k-points, spin-polarised): 21 s on 16 vCPUs (AMD EPYC)."]}}